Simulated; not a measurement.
{"formula": "V4Cr2C3As3", "space_group": "C2/c", "property": "magnetic ground state among collinear orders", "method": {"name": "r²SCAN", "program": "dft", "known_error": "On metals of V to Ni other than oxides and halides in our tests, it told rightly whether a magnet has a net moment or is an antiferromagnet in 82 of 96, made strong magnets' net moments 14% too large on average, and gave moments to 13 of 22 that have no magnetic order. Its competing phases and elements may have used any of our builds. Put on one zero, their energies agreed within 0.13 meV per atom in nine of ten, but about one magnetic run in fifty ended in another state."}, "notes": ["The moments are spins alone, and a site's is that within a sphere whose radius is about 0.4 of its atom's shortest bond.", "A label such as V1 counts that element's sites, in the structure's order.", "r²SCAN puts the magnetic metals Cr, Fe and Co too low in energy beside many of their compounds, so one that has been made can seem unstable, most of all where that element is among its competing phases.", "Plain r²SCAN's moments in the antiferromagnetic metals that we tested were about right where the measured ones are large, but 1 to 2 μB too high where those are about 2 μB or less. Plain r²SCAN also gives moments, small or large, to many metals that have no magnetic order."], "caution": "Some of these results are doubtful; see the notes after them.", "values": {"magnetic_order": "antiferromagnetic", "kind_of_order_is_decided_in_this_method": true, "net_moment_μB_per_formula_unit": 0.0, "site_moments_μB": {"V1": [0.1, -0.1], "V2": [0.1, -0.1], "Cr": [1.78, -1.78], "C1": [0.04, -0.04], "As1": [0.06, -0.06], "As2": [0.04, -0.04]}, "list_of_orders": [{"order": "the ground state's order (spins opposed in all of the Cr–Cr pairs at 2.75 Å and none at 4.18 Å)", "energy_meV_per_magnetic_atom": -9.1}, {"order": "spins opposed in all of the Cr–Cr pairs at 2.75 Å and half at 4.18 Å", "energy_meV_per_magnetic_atom": -5.4}, {"order": "parallel spins", "energy_meV_per_magnetic_atom": 0}, {"order": "spins opposed in all of the Cr–Cr pairs at 2.75 Å and all at 4.18 Å", "energy_meV_per_magnetic_atom": 2.2}]}, "structure": {"cell": {"a": 9.297, "b": 5.363, "c": 11.727, "beta": 105.36}, "sites": [["V", "8f", 0.1143, 0.0867, 0.0914], ["V", "8f", 0.2214, 0.0806, 0.4083], ["Cr", "8f", 0.0504, 0.4178, 0.9086], ["C", "4c", 0.25, 0.25, 0], ["C", "8f", 0.0848, 0.2475, 0.4997], ["As", "4e", 0, 0.9107, 0.25], ["As", "8f", 0.1633, 0.4199, 0.2499]], "relaxed_in": "r²SCAN", "starting_structure": "a calculated one from the Open Quantum Materials Database"}, "ground_state": {"method": "r²SCAN", "program": "dft", "energy_above_hull_meV_per_atom": 117}, "notes_on_the_results": {"notes": ["By their coarse meshes of k-points, the list's energies can be several meV off.", "Spins are opposed in all of the Cr–Cr pairs at 2.71 Å and in none at 3.59 Å. The spins form (1 0 −1) layers 1.8 to 2.3 Å apart, two up and two down.", "This is the lowest state found from 19 collinear starts. The list's distances and energies, per Cr, are from rougher runs with fewer k-points, on the structure relaxed from parallel spins. With the two compared states relaxed and with the full k-points, this state lies 14.7 meV per Cr below parallel spins. The list leaves out further states, from +4.6 up."]}}